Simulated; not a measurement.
{"series": "Capture at the levels of S_C–v_Si in 4H-SiC", "what_changes": "the charge", "about": "These values are gathered from the members' own records, and the series may have further members that aren't given here. A pair of members is compared in the methods that have both. The methods disagree on it if two put it in opposite orders, each by more than any stated margin, and it's otherwise too close to tell if one is within that margin. Signs are counted likewise. A percentage is null where the mean size is within the margin. Agreement between methods doesn't show that they're right.", "quantities": [{"quantity": "the level above the valence band, in eV", "methods_and_checks": ["DFT, in supercells of 120 to 224 sites, with the screened hybrid HSE06, r²SCAN with 1/ε∞ of exact exchange (DD-r²SCAN), the middle-range hybrid HISS and plain r²SCAN. Each has its own band edges and its own curves, along the line between the two charges' minima. A small v is a vacancy. HSE06's levels passed their lab check, missing 55 measured ones, mostly in Si, Ge and GaN, by 0.13 eV on average (10% of the gap), while HISS's and r²SCAN's failed it. HSE06's differences within a host missed by 0.14 eV, nearly their own mean size, its only three in oxides were about 0.4 eV too shallow, and no gate oxide or silicon nitride was checked."], "members": [{"member": "(+1/0)", "note": "It lies on the hexagonal site of Si and the quasi-cubic site of C. Its own record has further notes.", "HSE06": 1.33, "DD-r²SCAN": 1.54, "HISS": 1.77, "r²SCAN": 0.93}, {"member": "(0/-1)", "note": "It lies on the hexagonal site of C and the quasi-cubic site of Si. Its own record has further notes.", "HSE06": 1.83, "DD-r²SCAN": 2.02, "HISS": 2.21, "r²SCAN": 1.49}, {"member": "(-1/-2)", "note": "It lies on the hexagonal site of C and the quasi-cubic site of Si. Its own record has further notes.", "HSE06": 2.23, "DD-r²SCAN": 2.43, "HISS": 2.63, "r²SCAN": 1.88}], "agreement": {"margin": 0.03, "all methods": {"on_each_member's_sign": {"agree": 3, "disagree": 0}, "on_each_pair's_order": {"agree": 3, "disagree": 0}}, "DD-r²SCAN against HSE06": {"on_each_member's_sign": {"agree": 3, "disagree": 0}, "on_each_pair's_order": {"agree": 3, "disagree": 0}, "mean_difference": 0.2, "mean_absolute_difference_as_percent_of_the_mean_size": 11.1, "mean_absolute_difference_in_changes_between_members_as_percent_of_their_mean_size": 2.2}, "HISS against HSE06": {"on_each_member's_sign": {"agree": 3, "disagree": 0}, "on_each_pair's_order": {"agree": 3, "disagree": 0}, "mean_difference": 0.407, "mean_absolute_difference_as_percent_of_the_mean_size": 22.6, "mean_absolute_difference_in_changes_between_members_as_percent_of_their_mean_size": 6.7}, "r²SCAN against HSE06": {"on_each_member's_sign": {"agree": 3, "disagree": 0}, "on_each_pair's_order": {"agree": 3, "disagree": 0}, "mean_difference": -0.363, "mean_absolute_difference_as_percent_of_the_mean_size": 20.2, "mean_absolute_difference_in_changes_between_members_as_percent_of_their_mean_size": 6.7}}}, {"quantity": "the mean of the two charges' relaxation energies, in eV", "methods_and_checks": ["DFT, in supercells of 120 to 224 sites, with the screened hybrid HSE06, r²SCAN with 1/ε∞ of exact exchange (DD-r²SCAN), the middle-range hybrid HISS and plain r²SCAN. Each has its own band edges and its own curves, along the line between the two charges' minima. A small v is a vacancy. These missed their lab check: 20 in HSE06, mostly in GaN, were too large by 0.17 eV on average (53% of their mean), as an offset and not a factor, though changes within a host were good to 28%."], "members": [{"member": "(+1/0)", "note": "It lies on the hexagonal site of Si and the quasi-cubic site of C. Its own record has further notes."}, {"member": "(0/-1)", "note": "It lies on the hexagonal site of C and the quasi-cubic site of Si. Its own record has further notes.", "HSE06": 0.34, "DD-r²SCAN": 0.38, "HISS": 0.45, "r²SCAN": 0.28}, {"member": "(-1/-2)", "note": "It lies on the hexagonal site of C and the quasi-cubic site of Si. Its own record has further notes.", "HSE06": 0.39, "DD-r²SCAN": 0.42, "HISS": 0.47, "r²SCAN": 0.33}], "agreement": {"margin": 0.03, "all methods": {"on_each_member's_sign": {"disagree": 0}, "on_each_pair's_order": {"agree": 0, "disagree": 0}}, "DD-r²SCAN against HSE06": {"on_each_member's_sign": {"disagree": 0}, "on_each_pair's_order": {"disagree": 0}, "mean_difference": 0.035, "mean_absolute_difference_as_percent_of_the_mean_size": 9.6, "mean_absolute_difference_in_changes_between_members_as_percent_of_their_mean_size": 20.0}, "HISS against HSE06": {"on_each_member's_sign": {"disagree": 0}, "on_each_pair's_order": {"agree": 0, "disagree": 0}, "mean_difference": 0.095, "mean_absolute_difference_as_percent_of_the_mean_size": 26.0, "mean_absolute_difference_in_changes_between_members_as_percent_of_their_mean_size": 60.0}, "r²SCAN against HSE06": {"on_each_member's_sign": {"disagree": 0}, "on_each_pair's_order": {"disagree": 0}, "mean_difference": -0.06, "mean_absolute_difference_as_percent_of_the_mean_size": 16.4, "mean_absolute_difference_in_changes_between_members_as_percent_of_their_mean_size": 0.0}}}, {"quantity": "the classical barrier to capturing an electron, in eV, where the level is in the gap and the curves give one under 2.5", "methods_and_checks": ["DFT, in supercells of 120 to 224 sites, with the screened hybrid HSE06, r²SCAN with 1/ε∞ of exact exchange (DD-r²SCAN), the middle-range hybrid HISS and plain r²SCAN. Each has its own band edges and its own curves, along the line between the two charges' minima. A small v is a vacancy. These missed their lab check: half of 16 in HSE06 were 0.12 to 2.3 eV where the measured activation energy is under 0.09, so a high one doesn't show that the real capture is slow."], "members": [{"member": "(+1/0)", "note": "It lies on the hexagonal site of Si and the quasi-cubic site of C. Its own record has further notes."}, {"member": "(0/-1)", "note": "It lies on the hexagonal site of C and the quasi-cubic site of Si. Its own record has further notes. HSE06's is not found, as the level stops moving. DD-r²SCAN's and HISS's rest on an extended curve. In HSE06 the carrier moves to other atoms on the way to the conduction band, and the curves follow it."}, {"member": "(-1/-2)", "note": "It lies on the hexagonal site of C and the quasi-cubic site of Si. Its own record has further notes.", "r²SCAN": 0.09}]}]}